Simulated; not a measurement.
{"formula": "Pt2AuZn5", "space_group": "I4/mmm", "property": "Bader charges", "method": {"name": "r²SCAN, with Bader's analysis of the density", "program": "our DFT code", "known_error": "In our tests on over 100 crystals, our DFT code's and VASP's mean charges of an element differed by 0.01 e in the median, and by about 0.3 e at most, in perchlorates, where our DFT code's match a calculation with all the electrons."}, "notes": ["Sites are numbered by element in the order of the structure's list, and are given only where an element's atoms differ by 0.05 e or more.", "A Bader charge is not an oxidation state: in a salt it's usually smaller, and in an alloy it also counts how the atoms share the space.", "Our own script averages the atoms' charges, and gives any maximum of the density on a bond between two like atoms of a non-metal or metalloid to those atoms.", "Electrons between the atoms, as in an electride, count as an atom's unless the density has a maximum there.", "The values leave out spin–orbit coupling."], "values": {"mean_charges_e": {"Pt": -0.84, "Au": -0.77, "Zn": 0.49}, "charges_of_unlike_sites_e": {"Zn1": 0.32, "Zn2": 0.53}, "mean_basin_volumes_Å3": {"Pt": 19.4, "Au": 20.4, "Zn": 11.6}}, "structure": {"cell": {"a": 4.557, "c": 11.268}, "sites": [["Pt", "4e", 0, 0, 0.2618], ["Au", "2a", 0, 0, 0], ["Zn", "2b", 0, 0, 0.5], ["Zn", "8g", 0, 0.5, 0.1287]], "relaxed_in": "r²SCAN", "starting_structure": "a calculated one from the Alexandria database"}, "ground_state": {"method": "r²SCAN", "program": "our DFT code", "energy_above_hull_meV_per_atom": 82, "magnetic_order": "none"}, "run_times": {"this_property": ["Our DFT code, r²SCAN single point with Bader charges (8 atoms, 864 k-points): 27 s on 4 vCPUs (AMD EPYC)."]}}